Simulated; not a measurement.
{"formula": "Sc5TiAl6", "space_group": "Immm", "property": "Bader charges", "method": {"name": "r²SCAN, with Bader's analysis of the density", "program": "our DFT code", "known_error": "In our tests on over 100 crystals, our DFT code's and VASP's mean charges of an element differed by 0.01 e in the median, and by about 0.3 e at most, in perchlorates, where our DFT code's match a calculation with all the electrons."}, "notes": ["Sites are numbered by element in the order of the structure's list, and are given only where an element's atoms differ by 0.05 e or more.", "A Bader charge is not an oxidation state: in a salt it's usually smaller, and in an alloy it also counts how the atoms share the space.", "Our own script averages the atoms' charges, and gives any maximum of the density on a bond between two like atoms of a non-metal or metalloid to those atoms.", "Electrons between the atoms, as in an electride, count as an atom's unless the density has a maximum there.", "The remaining notes are on the crystal's structure and ground state.", "r²SCAN can give a metal moments that are too large, or that the real one lacks, and can choose the wrong order."], "values": {"mean_charges_e": {"Sc": 1.27, "Ti": 0.77, "Al": -1.18}, "charges_of_unlike_sites_e": {"Al1": -1.08, "Al2": -1.24}, "mean_basin_volumes_Å3": {"Sc": 12.5, "Ti": 14.2, "Al": 24.4}}, "structure": {"cell": {"a": 4.766, "b": 6.572, "c": 14.259}, "sites": [["Sc", "2a", 0, 0, 0], ["Sc", "4i", 0, 0, 0.3291], ["Sc", "4j", 0.5, 0, 0.1642], ["Ti", "2d", 0.5, 0, 0.5], ["Al", "4h", 0, 0.2292, 0.5], ["Al", "8l", 0, 0.2596, 0.1627]], "relaxed_in": "r²SCAN", "starting_structure": "a calculated one from the Alexandria database"}, "ground_state": {"method": "r²SCAN", "program": "our DFT code", "energy_above_hull_meV_per_atom": 43, "magnetic_order": "antiferromagnetic"}, "run_times": {"this_property": ["Our DFT code, r²SCAN single point with Bader charges (24 atoms, 240 k-points, spin-polarised): 79 s on 16 vCPUs (AMD EPYC)."]}}